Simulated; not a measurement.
{"formula": "Cu2CdGeSe3S", "space_group": "Cm", "property": "point defect", "of": {"defect": "In on Cd's site"}, "method": {"name": "HSE06 supercell at one k-point, with the atoms held where r²SCAN left them after a search in PBEsol, and corrected for its size", "program": "VASP 6.6.1, with our DFT code for the band gap and the permittivities, and pydefect 0.10.1 for the correction"}, "notes": ["Charges from +1 to −3 were calculated, in a supercell of 48 atoms whose images lie 10.5 Å apart. There, at one mean-value k-point, away from Γ, VASP relaxed 19 defect structures with PBEsol, and then, with r²SCAN, the best at each charge that the defect held. A relaxation stops, often at its first step in the second functional, once it is predicted to gain under 4 meV more in the first or 8 meV in the second, and that gain is counted. One that runs out of steps may have up to 50 meV left. The size correction (after Kumagai and Oba) uses a static permittivity of 11.6 to 12.0 by axis, from our DFT code's perturbation theory with r²SCAN. That functional gives this crystal a direct gap of only 0.30 eV, so the permittivity is a rough one, from a coarse k-mesh that avoids the points of high symmetry.", "Only the nearest neighbours are listed, so longer bonds may be left out.", "A shallow level's depth isn't the hybrid's own, since the model takes its mass and permittivity from the study in r²SCAN.", "The remaining notes are on the crystal's structure and ground state.", "r²SCAN puts Cu's and Ag's filled d levels too high, so such a compound's gap is typically 0.6 to 1.1 eV too narrow, and can close."], "structure": {"cell": {"a": 8.054, "b": 8.074, "c": 6.76, "beta": 126.05}, "sites": [["Cu", "4b", 0, 0.2356, 0], ["Cd", "2a", 0.4869, 0, 0.4781], ["Ge", "2a", 0.9993, 0, 0.4831], ["Se", "2a", 0.6307, 0, 0.2102], ["Se", "4b", 0.1311, 0.2315, 0.757], ["S", "2a", 0.0929, 0, 0.2239]], "relaxed_in": "r²SCAN", "starting_structure": "a calculated one from the Open Quantum Materials Database"}, "values": {"host_band_gap_eV": 1.02, "stable_charges": [1, 0], "transition_levels": [{"charges": "+1/0", "above_valence_band_eV": 1.01, "below_conduction_band_eV": 0.01, "kind": "shallow donor"}]}, "ground_state": {"method": "r²SCAN", "program": "our DFT code", "energy_above_hull_meV_per_atom": 9, "magnetic_order": "none"}, "notes_on_the_results": {"notes": ["VASP then ran HSE06 on two of the defect's structures and on the perfect cell, with the atoms held. Those are the states that were stable in r²SCAN or might become so, and the hybrid hasn't tested any other charge. The valence-band top is the perfect cell's highest level, moved by r²SCAN's step from its k-point to the true top, and the gap of 1.0 eV is HSE06's by our DFT code.", "As the Fermi level rises through the gap, the defect's charge goes from +1 to 0. (+1/0) is shallow: no deeper state of its electron was found, and a hydrogen-like model with a calculated band mass of 0.1 free-electron masses binds it by roughly 0.01 eV. No negative state was found to be stable in the gap.", "Counting from the valence-band top, the study from r²SCAN's energies, in the same gap, has (+1/0) shallow, about 0.01 eV from the conduction-band bottom by a hydrogen-like model.", "At a charge of +1, it has 1 S at 2.53 Å and 3 Se at 2.61 Å, where Cd had 1 S at 2.57 Å and 3 Se at 2.65 Å."], "on_the_method": {"known_error": "Twenty donors' levels were 0.13 eV from measured ones on average, but the eight deeper than 0.1 eV were 0.3 off and the worst 1.2."}}, "run_times": {"this_property": ["Our DFT code, r²SCAN single point (8 atoms, 60 k-points): 16 s on 4 vCPUs (Intel Xeon Platinum 8175M).", "Our DFT code, HSE06 single point with band energies (8 atoms, 80 k-points, bands at 1 k-point): 80 s on 16 vCPUs (AMD EPYC).", "Our DFT code, r²SCAN single point with band energies (8 atoms, 5×5×5 k-mesh, bands at 4 k-points): 15 s on 4 vCPUs (AMD EPYC).", "Our DFT code, r²SCAN DFPT permittivity and Born charges with their ground state (8 atoms, 48 k-points): 2.5 min on 16 vCPUs (AMD EPYC).", "Our DFT code, r²SCAN DFPT Γ-point phonons with their ground state (8 atoms, 48 k-points): 15 min on 16 vCPUs (AMD EPYC).", "pydefect, finite-size charge corrections, 20 runs: 2 to 3 s each on 4 vCPUs, summing to 44 s.", "Its runs, timed or not, include those on the perfect crystal, and the semilocal search for the defect's structures."]}}